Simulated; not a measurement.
{"formula": "Na3Tl(NO3)4", "space_group": "R32", "property": "relaxed structure and formation energy", "method": {"name": "r²SCAN", "program": "dft", "known_error": "On oxides and halides in our tests, it missed measured formation enthalpies by 0.07 eV per atom and volumes by 1% on average. Its competing phases and elements may have used any of our builds. Put on one zero, their energies agreed within 0.13 meV per atom in nine of ten, but about one magnetic run in fifty ended in another state."}, "notes": ["A learned potential took the relaxation's first steps, and DFT finished it. No distortion of lower symmetry was looked for, except any that an order of spins or orbitals brings, so the crystal may be unstable against one.", "The values with spin–orbit coupling rest on a further run, with no atom moved. All the others leave it out.", "The hull is built from a list of measured and predicted phases of these elements, in the same method. Most of those were relaxed by a learned potential and then loosely by DFT, which in a few left the potential's cell as it was.", "Without spin–orbit coupling, which lowers free atoms of Tl, Pb, Bi and Po, the cohesive energy is too high.", "A label such as N1 counts that element's sites, in the structure's order.", "The formation energy is relative to bcc Na, hcp Tl, N₂ molecules and O₂ molecules.", "Our list of phases has no other structure of this formula, so none was compared.", "The gap in r²SCAN is typically 20 to 30% too narrow, by our tests."], "values": {"formation_energy_eV_per_atom": -0.882, "energy_above_hull_meV_per_atom": 17, "cohesive_energy_eV_per_atom": 3.81, "band_gap_eV": 3.56, "gap_is_direct": false, "least_direct_gap_eV": 3.63, "density_g_per_cm3": 3.15, "volume_Å3_per_atom": 13.75, "magnetic_order": "none", "formation_energy_with_spin_orbit_eV_per_atom": -0.873, "band_gap_with_spin_orbit_eV": 3.52, "least_direct_gap_with_spin_orbit_eV": 3.59, "dimensions_of_bonding": 3, "is_polar": false, "nearest_neighbours_Å": {"N–O": 1.25, "Na–O": 2.32, "Tl–O": 2.77}, "neighbours": {"Na": "6 O (2 at 2.32, 2 at 2.42 and 2 at 2.43 Å) [NaO₆ octahedron, angles 78 to 100°]", "Tl": "6 O at 2.77 Å [TlO₆ trigonal prism]", "N1 and N2": "3 O at 1.25 to 1.26 Å", "O1 and O2": "1 N at 1.25 to 1.26 Å and 2 Na at 2.42 to 2.43 Å", "O3": "1 N at 1.25 Å, 1 Na at 2.32 Å and 1 Tl at 2.77 Å"}, "shortest_distances_of_other_pairs_Å": {"Na–Na": 3.77}, "lowest_mixture_of_other_formulas": [{"formula": "NaNO3", "space_group": "R-3c", "share_of_atoms": 0.75, "formation_energy_eV_per_atom": -1.001, "structure_is_from": "the Materials Project"}, {"formula": "TlNO3", "space_group": "Pnma", "share_of_atoms": 0.25, "formation_energy_eV_per_atom": -0.594, "structure_is_from": "the Materials Project"}], "energy_above_that_mixture_meV_per_atom": 17}, "structure": {"cell": {"a": 10.423, "c": 8.771}, "sites": [["Na", "9d", 0.5347, 0, 0], ["Tl", "3a", 0, 0, 0], ["N", "3b", 0, 0, 0.5], ["N", "9e", 0.467, 0, 0.5], ["O", "9e", 0.5876, 0, 0.5], ["O", "9e", 0.8798, 0, 0.5], ["O", "18f", 0.0158, 0.2163, 0.8054]], "relaxed_in": "r²SCAN", "before_relaxation": {"source": "a calculated one from the Alexandria database", "space_group": "R32", "cell": {"a": 10.612, "c": 8.982}, "sites": [["Na", "9d", 0.5312, 0, 0], ["Tl", "3a", 0, 0, 0], ["N", "3b", 0, 0, 0.5], ["N", "9e", 0.4699, 0, 0.5], ["O", "9e", 0.5898, 0, 0.5], ["O", "9e", 0.8806, 0, 0.5], ["O", "18f", 0.0189, 0.2166, 0.8069]]}}, "notes_on_the_results": {"notes": ["Through its 6 O, Na shares edges with 2 Na, and corners with 2 Tl and 6 N. Through its 6 O, Tl shares corners with 6 Na and 6 N. Through its 3 O, N1 shares corners with 6 Na. Through its 3 O, N2 shares corners with 4 Na and 2 Tl.", "No moments survive from a start with parallel spins.", "The band gap is indirect, from the zone-boundary point k = (0, 1, 0.5) to the zone-boundary point k = (0.5, 0.5, 0). The least direct gap lies at a point near k = (0.4, 0.6, 0.01). Here k is in the reciprocal axes of the conventional cell."]}, "run_times": {"relaxation_and_ground_state": ["The learned potential PET-MAD, first guess at the structure, which DFT may not use (20 atoms): 12 s on 4 vCPUs (Intel Xeon).", "r²SCAN single point, 2 runs (20 atoms): 12 s (3×3×3 k-mesh) and 37 s (54 k-points, spin-polarised) on 4 vCPUs (Intel Xeon).", "r²SCAN relaxation, 2 runs (20 atoms): 8 s (175 k-points, 2 steps) and 13 s (54 k-points, 6 steps) on 16 vCPUs.", "r²SCAN single point with band energies (20 atoms, 54 k-points, bands at 41 k-points): 14 s on 16 vCPUs (Intel Xeon).", "r²SCAN single point with band energies, 2 runs (20 atoms, 54 k-points): 16 s (bands at 15 k-points) and 24 s (bands at 11 k-points) on 4 vCPUs (Intel Xeon).", "r²SCAN+SOC single point with band energies (20 atoms, 3×3×3 k-mesh, bands at 11 k-points): 11 s on 16 vCPUs (Intel Xeon).", "Together these used 19 vCPU-minutes."]}}